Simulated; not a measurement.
{"formula": "MgHf2Pt2", "space_group": "P4/mbm", "property": "surface energy and work function", "of": {"face": "(1 1 0)", "terminations": ["2 Mg, with Hf at 0.92 Å beneath it as cut", "Hf, with Pt at 0.32 Å beneath it as cut"]}, "method": {"name": "r²SCAN on a slab", "program": "dft", "known_error": "In our r²SCAN tests, work functions were 0.2 eV too low on average and up to 0.7 (37 faces of 16 crystals), and five elements' mean surface energies within 21% of measurement; compounds' are untested."}, "notes": ["The surface stress is rough: in our test on one face of a metal, it went from 0.8 to 1.9 N/m with the mesh and the thickness.", "The cut breaks 22.5 Mg–Hf (3.28 Å), 11.3 Hf–Pt (2.73 Å) and 11.3 Mg–Pt (2.96 Å) bonds per nm², for the two new faces together.", "The slab's two sides differ, so its energy and stress are their means, and any pair of numbers is in the order of the terminations.", "The slab is bare and stoichiometric. A learned potential (PET-OMat) chose its cut and starting positions, from which r²SCAN relaxed it, with its middle held. A reconstruction may have been missed, and no other thickness was tried.", "The values leave out spin–orbit coupling."], "values": {"mean_surface_energy_J_per_m2": 1.86, "work_function_eV": [3.92, 3.8], "mean_tensile_surface_stress_averaged_over_directions_N_per_m": 0.7, "outer_atoms_move_out_from_slab_middle_A": [{"Mg": -0.11}, {"Hf": -0.27}]}, "structure": {"cell": {"a": 7.583, "c": 3.314}, "sites": [["Mg", "2a", 0, 0, 0], ["Hf", "4h", 0.1642, 0.6642, 0.5], ["Pt", "4g", 0.3661, 0.8661, 0]], "relaxed_in": "r²SCAN", "starting_structure": "a calculated one, made by putting other elements into a structure from the Materials Project or the Crystallography Open Database and relaxing it with the learned potential PET-OMat", "slab": {"atoms": 30, "thickness_A": 16.1, "surface_cell": {"a": 3.31, "b": 10.72, "gamma": 90.0}}}, "ground_state": {"method": "r²SCAN", "program": "dft", "energy_above_hull_meV_per_atom": 42, "magnetic_order": "none"}, "notes_on_the_results": {"notes": ["Another cut of this face gives 1.82 J/m²."]}, "run_times": {"this_property": ["The learned potential PET-OMat, first guess at the structure, which DFT may not use (10 atoms): 9 s on 4 vCPUs (AMD EPYC).", "The learned potential PET-OMat, screening and relaxations of candidate slabs, 3 runs (at most 112 atoms): from 35 s (1 face) to 2.6 min (9 faces) on 16 vCPUs, summing to 4.5 min.", "r²SCAN relaxation in a fixed cell, 5 runs (cell with vacuum): from 6.3 min (20 atoms, 55 k-points, 5 steps) to 24 min (50 atoms, 20 k-points, 7 steps) on 16 vCPUs (AMD EPYC), summing to 75 min.", "r²SCAN single point, 9 runs: from 40 s (10 atoms, 1,224 k-points) to 6.4 min (50 atoms, 48 k-points, cell with vacuum) on 16 vCPUs, summing to 28 min.", "Together these used 29 vCPU-hours.", "These runs were for 5 cuts of its faces together."]}}